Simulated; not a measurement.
{"formula": "Zn3BeTe4", "space_group": "I-42m", "property": "point defect", "of": {"defect": "Zn on Te's site"}, "method": {"name": "r²SCAN+rVV10 supercell at one k-point, searched from several starting structures in PBEsol, corrected for its size, and set against HSE06's band edges", "program": "VASP 6.6.1, with our DFT code for the band edges and the permittivity, and pydefect 0.10.1 for the correction"}, "notes": ["Charges from +2 to −4 were calculated, in a supercell of 48 atoms whose images lie 11.2 Å apart. There, at one mean-value k-point, away from Γ, VASP relaxed 24 defect structures with PBEsol, and then, with r²SCAN+rVV10, the best at each charge that the defect held. A relaxation stops, often at its first step in the second functional, once it is predicted to gain under 4 meV more in the first or 8 meV in the second, and that gain is counted. One that runs out of steps may have up to 50 meV left. The size correction (after Kumagai and Oba) uses a static permittivity of 9.8 to 9.9 by axis.", "The remaining notes are on the crystal's structure and ground state.", "The gap in r²SCAN+rVV10 is typically 20 to 30% too narrow, by our tests.", "With spin–orbit coupling a gap in r²SCAN+rVV10 is usually too narrow, so it needn't be nearer the real one than the gap without."], "caution": "Some of these results are doubtful; see the notes after them.", "structure": {"cell": {"a": 5.972, "c": 11.918}, "sites": [["Zn", "2a", 0, 0, 0], ["Zn", "4d", 0, 0.5, 0.25], ["Be", "2b", 0, 0, 0.5], ["Te", "8i", 0.2368, 0.2368, 0.3802]], "relaxed_in": "r²SCAN+rVV10", "starting_structure": "a calculated one from the Alexandria database"}, "values": {"host_band_gap_eV": 2.78, "stable_charges": [2, 1, 0, -1, -2], "transition_levels": [{"charges": "+2/+1", "above_valence_band_eV": 0.61, "below_conduction_band_eV": 2.17}, {"charges": "+1/0", "above_valence_band_eV": 0.89, "below_conduction_band_eV": 1.89}, {"charges": "0/-1", "above_valence_band_eV": 1.46, "below_conduction_band_eV": 1.33}, {"charges": "-1/-2", "above_valence_band_eV": 1.77, "below_conduction_band_eV": 1.02}], "formation_energy_with_fermi_level_at_valence_band_top_eV": {"+2": 1.53, "+1": 2.14, "0": 3.03, "-1": 4.49, "-2": 6.26, "-3": 9.27, "-4": 12.68}, "formation_energy_with_fermi_level_in_mid_gap_eV": 3.03, "growth_for_these_energies": {"favours_the_defect": "most", "chemical_potentials_from_elements_at_0_K_eV": {"Zn": -0.15, "Te": -0.92}, "in_equilibrium_with": ["the phases into which the crystal would decompose, in its place", "elemental Be", "solid BeTe from the Materials Project", "solid ZnTe from the Materials Project"]}, "opposite_growth": {"chemical_potentials_from_elements_at_0_K_eV": {"Zn": -1.07, "Te": 0.0}, "in_equilibrium_with": ["the phases into which the crystal would decompose, in its place", "elemental Te", "solid ZnTe from the Materials Project"], "adds_to_formation_energy_eV": 1.85}, "unpaired_electrons": {"+2": 0, "+1": 1, "0": 0, "-1": 1, "-2": 0}, "capture_of_a_carrier": {"charge_before": -1, "captures": "hole", "zero_phonon_line_eV": 1.46, "relaxation_energy_eV": 0.28, "mean_phonon_energy_meV": 26, "huang_rhys_factor": 10.8, "classical_barrier_to_nonradiative_capture_eV": 1.26, "emission_peak_if_radiative_eV": 1.18, "emission_width_at_300_K_eV": 0.29}}, "ground_state": {"method": "r²SCAN+rVV10", "program": "our DFT code", "energy_above_hull_meV_per_atom": 6, "magnetic_order": "none"}, "notes_on_the_results": {"notes": ["Aligned by the mean electrostatic potential, HSE06's valence-band top lies 0.26 eV below r²SCAN+rVV10's, and its conduction-band bottom 0.23 eV above r²SCAN+rVV10's, whose gap is 2.29 eV with the supercell's settings. These values leave out spin–orbit coupling, which narrows the ground state's gap by 0.27 eV. Unless it is said below, a deep level stays put while those edges move, so its depth changes by that edge's shift.", "At a charge of −2, it has 1 Be at 2.16 Å and 3 Zn at 2.36 to 2.51 Å, where Te had 1 Be at 2.46 Å and 3 Zn at 2.63 Å, and lies 0.6 Å off the site, and one Zn atom has moved 1.7 Å off its site. At a charge of −1, with one unpaired electron and 60% of the atoms' spin on two Zn and one Be, it has 1 Be at 2.24 Å and 3 Zn at 2.46 to 2.63 Å, where Te had 1 Be at 2.46 Å and 3 Zn at 2.63 Å, and lies 0.5 Å off the site, and one Zn atom has moved 1.3 Å off its site. At a charge of 0, it has 1 Be at 2.26 Å and 3 Zn at 2.54 to 2.81 Å, where Te had 1 Be at 2.46 Å and 3 Zn at 2.63 Å, and lies 0.4 Å off the site, and one Zn atom has moved 1.3 Å off its site. At a charge of +1, with one unpaired electron and 51% of the atoms' spin on one Be and one Zn, it has 1 Be at 2.33 Å and 2 Zn at 2.63 Å, where Te had 1 Be at 2.46 Å and 3 Zn at 2.63 Å (of which 1 Zn is now 3.66 Å away), and lies 0.5 Å off the site. At a charge of +2, it has 1 Be at 2.70 Å and 2 Zn at 2.71 to 2.75 Å, where Te had 1 Be at 2.46 Å and 3 Zn at 2.63 Å (of which 1 Zn is now 3.81 Å away), and lies 0.6 Å off the site.", "These energies put the crystal 6 meV per atom above its competing phases of other formulas, which is within the functional's error, so it is taken as level with them, which narrows the chemical potentials' range or fixes them.", "At a charge of −1 the defect can capture a hole from the valence-band top, which frees 1.46 eV. The atoms then move, by 3.9 amu^½ Å in mass-weighted distance, and give 0.28 eV to phonons, so the emission peaks at 1.18 eV. Of that relaxation, 0.05 eV is the correction for the cell's size, mostly for the ions' polarisation beyond it. The motion and its forces are only those within the cell. By the forces that set off that motion, the phonons' mean energy is 26 meV, and so the Huang–Rhys factor is 11. That makes the band 0.20 eV wide at half its height in the cold, and 0.29 eV at 300 K. The two states' parabolas cross 1.3 eV up, which is the classical barrier to capture without light. Any error in HSE06's gap passes into these energies. Stiff modes rule the phonons' mean energy, so the Huang–Rhys factor is a lower bound. In our tests in GaN, this method's emission peaks were 0.15 to 0.9 eV too low.", "These further numbers aren't settled. At a charge of −1 the search for a trapped hole found one that is bound by 1.62 eV, but only 17% of it lies on its leading atom. The distortion that traps the hole costs 0.29 eV, so that its light would peak at 0.87 eV.", "The size correction reaches 3.5 eV, so the energy at a charge of −3 and −4 is less sure. Only the nearest neighbours are listed, so longer bonds may be left out. HSE06 often makes so wide a gap too narrow, by a few tenths of an eV or, in the widest, by over 2 eV, so levels may lie further from one edge or both than is given, and one just inside the true gap may be missed. The edges' error also passes into the formation energies of charged states, and of those with a shallow or localised carrier."], "on_the_method": {"known_error": "This sort of defect wasn't checked systematically, but donors' levels deeper than 0.1 eV were 0.4 eV from measured ones on average, and anion vacancies' 0.6 eV; formation energies were 0.5 eV off for Schottky and Frenkel pairs, nearly all in halides, and a like calculation of neutral oxygen vacancies was 0.8 eV off."}}, "run_times": {"this_property": ["Our DFT code, r²SCAN single point, 2 runs (8 atoms): 8 s (200 k-points) and 13 s (75 k-points) on 4 vCPUs.", "Our DFT code, r²SCAN single point with band energies, 2 runs (8 atoms, 75 k-points): 8 s (bands at 25 k-points) and 21 s (bands at 49 k-points) on 4 vCPUs.", "Our DFT code, HSE06 single point with band energies (8 atoms, 75 k-points, bands at 4 k-points): 79 s on 16 vCPUs (AMD EPYC).", "Our DFT code, r²SCAN single point with band energies (8 atoms, 5×5×5 k-mesh, bands at 4 k-points): 10 s on 4 vCPUs (AMD EPYC).", "Our DFT code, r²SCAN DFPT Γ-point phonons, permittivity and Born charges with their ground state (8 atoms, 75 k-points, 7×7×7 k-mesh for the density and further k-points of its own for the field's response): 51 s on 16 vCPUs (AMD EPYC).", "pydefect, finite-size charge corrections, 33 runs: 2 to 4 s each on 4 vCPUs, summing to 76 s.", "Its runs, timed or not, include those on the perfect crystal, and any on an element, but not those behind its hull of competing phases."]}}